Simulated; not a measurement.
{"formula": "ScAlSi2", "space_group": "I-4m2", "property": "plasma frequency and Fermi velocity", "method": {"name": "r²SCAN", "program": "The DFT code and BoltzTraP2 26.3.1", "known_error": "In our tests on 28 metals, its plasma frequencies missed the measured ones by 13% in the median and were mostly too high, most of all in the magnets Fe and FeSn, at 1.7 and 2.6 times the measured."}, "notes": ["BoltzTraP2 interpolated the bands from 278 irreducible k-points. The sums over the Fermi surface are at 300 K, without spin–orbit coupling. The plasma frequency is Drude's, unscreened. All electrons are taken to have one mean free path λ, which isn't calculated. Correlations that make electrons heavier are left out."], "values": {"plasma_frequency_eV": 4.16, "rms_fermi_velocity_1e5_m_per_s": 5.19, "resistivity_times_mean_free_path_1e-16_ohm_m2": 16.4, "lowest_plasma_frequency_eV": 3.91, "highest_plasma_frequency_eV": 4.61, "resistivity_times_mean_free_path_along_best_axis_1e-16_ohm_m2": 12.2, "resistivity_times_mean_free_path_along_worst_axis_1e-16_ohm_m2": 19.9}, "structure": {"cell": {"a": 3.787, "c": 8.77}, "sites": [["Sc", "2a", 0, 0, 0], ["Al", "2c", 0, 0.5, 0.25], ["Si", "2b", 0, 0, 0.5], ["Si", "2d", 0, 0.5, 0.75]], "relaxed_in": "r²SCAN", "starting_structure": "a calculated one from the Alexandria database"}, "ground_state": {"method": "r²SCAN", "program": "dft", "energy_above_hull_meV_per_atom": 148, "magnetic_order": "none"}, "notes_on_the_results": {"notes": ["The plasma frequency is 3.91 eV in the ab plane and 4.61 along c, with a root mean square of 4.16. On their own k-mesh, these sums have 0.39 states per eV and atom at the Fermi level.", "The resistivity times λ is 19.9 × 10⁻¹⁶ Ω m² in the ab plane and 12.2 along c, with a harmonic mean of 16.4."]}, "run_times": {"this_property": ["r²SCAN single point with band energies, 3 runs (4 atoms, 864 k-points): from 12 s (bands at 114 k-points) to 14 s (bands at 278 k-points) on 4 vCPUs (Intel Xeon), summing to 38 s.", "BoltzTraP2, band interpolation and Boltzmann transport, 2 runs (4 atoms, 4 bands): 10 s (114 irreducible k-points) and 11 s (278 irreducible k-points) on 4 vCPUs (Intel Xeon).", "Together these used 3.9 vCPU-minutes."]}}